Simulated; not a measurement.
{"formula": "Ca3Sn2O7", "space_group": "Cmc2_1", "property": "phonon spectrum", "method": {"name": "harmonic phonons by finite displacements in r²SCAN", "program": "The DFT code for the forces and phonopy 4.13 for the interpolation, with our own scripts for the force constants and sums", "known_error": "In our tests of r²SCAN on insulators without moments, the highest optical frequency at Γ, without any longitudinal shift, was typically 1.3% from the measured one (91 crystals) and the entropy at 298 K 1.2% (62), with nine in ten within about 6 and 4%, but one soft polar mode was 30% too low."}, "notes": ["The force constants are from frozen waves at 6 distinct wavevectors, on a superlattice that is at least 11 Å across.", "The LO–TO splitting is from Born charges and ε∞ found by perturbation theory with r²SCAN.", "The sums over the modes are given whether or not the crystal survives to each temperature, and leave out anharmonicity and thermal expansion.", "An instability between the calculated wavevectors could be missed, as could a weak one to a uniform strain.", "The Debye temperature is that of a Debye spectrum with the same mean frequency, and can lie far from the usual one, which rests on the sound waves.", "The dispersion's lines are in the reciprocal axes of the conventional cell, and run from Γ up to the wave that doubles the primitive cell. A point with * is interpolated, which is least sure for the lowest branches, and can make a real mode imaginary. At ζ = 0 the longitudinal modes have their shift for that direction.", "Wavevectors q are in the reciprocal axes of the conventional cell.", "The values leave out spin–orbit coupling.", "The remaining notes are on the crystal's structure and ground state.", "The gap in r²SCAN is typically 20 to 30% too narrow, by our tests."], "caution": "The crystal's structure or ground state is in some doubt; see the notes after the results.", "structure": {"cell": {"a": 19.661, "b": 5.561, "c": 5.72}, "sites": [["Ca", "4a", 0, 0.2362, 0], ["Ca", "8b", 0.1916, 0.2416, 0.1119], ["Sn", "8b", 0.1003, 0.2512, 0.555], ["O", "4a", 0, 0.3542, 0.5934], ["O", "8b", 0.0783, 0.0521, 0.255], ["O", "8b", 0.1212, 0.4483, 0.8524], ["O", "8b", 0.2003, 0.16, 0.5185]], "relaxed_in": "r²SCAN", "starting_structure": "a calculated one from the Materials Project"}, "values": {"has_imaginary_modes": false, "highest_frequency_cm-1": 715, "optical_frequencies_at_gamma_cm-1": [96, 98, 132, 144, 150, 155, 157, 163, 166, 168, 175, 180, 182, 202, 204, 206, 209, 213, 216, 222, 222, 235, 238, 245, 246, 248, 255, 262, 267, 269, 270, 293, 295, 296, 298, 299, 309, 313, 331, 334, 337, 348, 355, 370, 381, 385, 388, 405, 417, 420, 422, 428, 444, 462, 484, 492, 498, 500, 541, 579, 586, 599, 601, 609, 609, 618, 680, 701, 712], "frequencies_at_zone_boundary_cm-1": {"q = (1, 0, 0)": [55, 59, 67, 75, 99, 125, 128, 138, 143, 152, 168, 177, 181, 182, 184, 188, 191, 201, 207, 207, 218, 221, 228, 232, 234, 238, 241, 244, 249, 262, 265, 270, 277, 279, 290, 290, 294, 300, 302, 307, 318, 333, 336, 337, 352, 355, 367, 380, 387, 414, 416, 416, 419, 430, 444, 462, 477, 482, 492, 500, 502, 528, 585, 597, 600, 603, 610, 618, 680, 701, 702, 712], "q = (1/2, 1/2, 0)": [70, 94, 104, 108, 114, 118, 128, 129, 133, 140, 145, 150, 155, 166, 177, 182, 187, 202, 205, 213, 214, 216, 218, 226, 228, 228, 233, 243, 252, 253, 258, 270, 275, 277, 284, 294, 297, 300, 314, 315, 340, 345, 349, 349, 358, 367, 372, 376, 389, 390, 399, 401, 424, 428, 474, 474, 487, 494, 530, 533, 544, 547, 549, 564, 573, 576, 593, 596, 692, 702, 710, 715], "q = (0, 0, 1/2)": [92, 92, 98, 98, 118, 118, 122, 122, 143, 143, 150, 150, 167, 167, 168, 168, 179, 179, 197, 197, 223, 223, 224, 224, 238, 238, 262, 262, 270, 270, 271, 271, 276, 276, 293, 293, 296, 296, 318, 318, 327, 327, 344, 344, 365, 365, 381, 381, 396, 396, 404, 404, 430, 430, 446, 446, 484, 484, 528, 528, 564, 564, 566, 566, 579, 579, 589, 589, 700, 700, 707, 707], "q = (1/2, 1/2, 1/2)": [96, 96, 106, 106, 122, 122, 132, 132, 140, 140, 148, 148, 160, 160, 164, 164, 176, 176, 185, 185, 202, 202, 211, 211, 223, 223, 238, 238, 246, 246, 268, 268, 289, 289, 314, 314, 320, 320, 322, 322, 334, 334, 355, 355, 372, 372, 373, 373, 394, 394, 400, 400, 447, 447, 453, 453, 481, 481, 517, 517, 552, 552, 582, 582, 601, 601, 603, 603, 682, 682, 696, 696], "q = (1, 0, 1/2)": [97, 97, 107, 107, 112, 112, 123, 123, 135, 135, 141, 141, 165, 165, 176, 176, 191, 191, 212, 212, 218, 218, 223, 223, 244, 244, 244, 244, 258, 258, 260, 260, 278, 278, 299, 299, 300, 300, 321, 321, 327, 327, 346, 346, 368, 368, 386, 386, 390, 390, 404, 404, 426, 426, 463, 463, 472, 472, 537, 537, 545, 545, 566, 566, 573, 573, 597, 597, 702, 702, 709, 709]}, "dispersion_cm-1": {"(ζ, 0, 0)": {"ζ = 0": [0, 0, 0, 96, 101, 132, 144, 150, 157, 161, 163, 166, 168, 175, 180, 182, 202, 204, 209, 213, 214, 222, 222, 232, 238, 243, 245, 246, 248, 255, 267, 269, 270, 277, 293, 295, 296, 298, 300, 309, 313, 331, 334, 340, 348, 355, 370, 381, 385, 405, 416, 417, 423, 428, 444, 462, 474, 484, 493, 498, 500, 541, 579, 597, 599, 609, 609, 618, 671, 701, 707, 712], "ζ = 1/2*": [33, 33, 58, 86, 91, 127, 142, 142, 157, 160, 163, 171, 174, 175, 179, 184, 199, 199, 209, 212, 216, 223, 226, 230, 234, 243, 244, 246, 247, 256, 264, 269, 275, 278, 291, 295, 296, 298, 302, 306, 316, 331, 335, 338, 350, 355, 369, 380, 386, 409, 415, 417, 421, 429, 445, 461, 475, 483, 493, 500, 500, 535, 582, 597, 599, 606, 609, 618, 675, 701, 705, 712], "ζ = 1": [55, 59, 67, 75, 99, 125, 128, 138, 143, 152, 168, 177, 181, 182, 184, 188, 191, 201, 207, 207, 218, 221, 228, 232, 234, 238, 241, 244, 249, 262, 265, 270, 277, 279, 290, 290, 294, 300, 302, 307, 318, 333, 336, 337, 352, 355, 367, 380, 387, 414, 416, 416, 419, 430, 444, 462, 477, 482, 492, 500, 502, 528, 585, 597, 600, 603, 610, 618, 680, 701, 702, 712]}, "(0, ζ, 0)": {"ζ = 0": [0, 0, 0, 96, 98, 132, 144, 150, 155, 158, 163, 166, 168, 175, 180, 196, 204, 206, 207, 209, 213, 216, 222, 223, 235, 238, 245, 246, 248, 256, 262, 269, 270, 285, 293, 295, 296, 298, 299, 309, 313, 331, 337, 342, 348, 367, 370, 385, 388, 405, 417, 420, 422, 428, 444, 462, 484, 492, 498, 500, 510, 542, 579, 586, 599, 601, 609, 609, 680, 690, 707, 712], "ζ = 1/2*": [69, 97, 102, 110, 117, 121, 123, 123, 128, 144, 147, 151, 161, 163, 176, 184, 189, 196, 209, 209, 213, 217, 219, 222, 231, 232, 237, 239, 244, 253, 265, 269, 273, 278, 287, 292, 297, 300, 313, 316, 341, 346, 347, 350, 357, 367, 372, 376, 389, 389, 399, 401, 424, 428, 472, 477, 484, 496, 528, 534, 543, 547, 549, 568, 568, 577, 592, 596, 692, 702, 709, 715], "ζ = 1": [55, 59, 67, 75, 99, 125, 128, 138, 143, 152, 168, 177, 181, 182, 184, 188, 191, 201, 207, 207, 218, 221, 228, 232, 234, 238, 241, 244, 249, 262, 265, 270, 277, 279, 290, 290, 294, 300, 302, 307, 318, 333, 336, 337, 352, 355, 367, 380, 387, 414, 416, 416, 419, 430, 444, 462, 477, 482, 492, 500, 502, 528, 585, 597, 600, 603, 610, 618, 680, 701, 702, 712]}, "(0, 0, ζ)": {"ζ = 0": [0, 0, 0, 96, 98, 137, 145, 150, 155, 157, 163, 166, 168, 175, 182, 184, 202, 204, 206, 211, 213, 216, 222, 222, 235, 238, 246, 246, 249, 255, 262, 267, 270, 270, 295, 295, 296, 299, 307, 313, 331, 334, 337, 342, 355, 370, 381, 383, 388, 405, 417, 420, 423, 423, 444, 451, 462, 492, 498, 498, 502, 541, 579, 586, 601, 608, 609, 618, 680, 697, 701, 712], "ζ = 1/4*": [54, 55, 94, 110, 113, 127, 129, 136, 137, 145, 149, 154, 159, 176, 178, 178, 187, 201, 202, 210, 213, 215, 219, 223, 239, 240, 247, 249, 260, 262, 269, 278, 281, 282, 292, 294, 294, 297, 310, 317, 327, 331, 343, 347, 347, 370, 377, 385, 392, 403, 407, 417, 419, 433, 441, 450, 470, 496, 506, 514, 525, 550, 566, 582, 596, 597, 598, 608, 693, 699, 700, 711], "ζ = 1/2": [92, 92, 98, 98, 118, 118, 122, 122, 143, 143, 150, 150, 167, 167, 168, 168, 179, 179, 197, 197, 223, 223, 224, 224, 238, 238, 262, 262, 270, 270, 271, 271, 276, 276, 293, 293, 296, 296, 318, 318, 327, 327, 344, 344, 365, 365, 381, 381, 396, 396, 404, 404, 430, 430, 446, 446, 484, 484, 528, 528, 564, 564, 566, 566, 579, 579, 589, 589, 700, 700, 707, 707]}}, "density_of_states": {"bin_width_cm-1": 40, "percent_of_modes": [0, 1, 6, 9, 10, 10, 9, 9, 7, 8, 5, 4, 4, 4, 6, 2, 0, 6]}, "mean_frequency_cm-1": 330, "mean_frequency_by_element_cm-1": {"Ca": 223, "Sn": 216, "O": 409}, "debye_temperature_of_the_mean_frequency_K": 634, "widest_gap_cm-1": 53, "branch_groups": [{"branches": 68, "range_cm-1": [0, 618], "kinetic_energy_percent": {"O": 56, "Ca": 26, "Sn": 17}}, {"branches": 4, "range_cm-1": [671, 715], "kinetic_energy_percent": {"O": 95}}], "zero_point_energy_meV_per_atom": 61.4, "vibrational_free_energy_meV_per_atom": {"50 K": 61, "100 K": 60, "200 K": 51, "298 K": 35, "600 K": -54, "1000 K": -227}, "vibrational_entropy_J_per_K_mol_atoms": {"50 K": 0.9, "100 K": 4.3, "200 K": 12.7, "298 K": 19.9, "600 K": 35.2, "1000 K": 47.4}, "isochoric_heat_capacity_J_per_K_mol_atoms": {"50 K": 2.4, "100 K": 8.1, "200 K": 16.0, "298 K": 19.8, "600 K": 23.4, "1000 K": 24.4}, "isochoric_specific_heat_at_298_K_J_per_g_K": 0.506, "mean_on_site_force_constant_N_per_m": {"Ca": 136, "Sn": 428, "O": 183}, "rms_displacement_along_one_axis_at_298_K_Å": {"Ca": 0.081, "Sn": 0.057, "O": 0.084}, "rms_displacement_along_one_axis_at_0_K_Å": {"Ca": 0.047, "Sn": 0.03, "O": 0.057}, "rms_displacement_by_axis_at_298_K_Å": {"Ca": {"a": 0.077, "b": 0.084, "c": 0.082}, "Sn": {"a": 0.058, "b": 0.057, "c": 0.056}, "O": {"a": 0.084, "b": 0.084, "c": 0.084}}}, "ground_state": {"method": "r²SCAN", "program": "dft", "energy_above_hull_meV_per_atom": 25, "magnetic_order": "none"}, "notes_on_the_results": {"notes": ["The optical frequencies at Γ are without the shift of the longitudinal modes, which takes none above the highest.", "The zone's boundary is listed only where a wave doubles the cell. The softest mode there has 58% of its kinetic energy on Sn, 23% on O and 20% on Ca, and moves the atoms mostly along c.", "The remaining notes are on the crystal's structure and ground state.", "Learned potentials relaxed some other structures of this formula and put them higher, and DFT didn't calculate them, so one may still be lower."]}, "run_times": {"this_property": ["r²SCAN single point (24 atoms, 48 k-points): 31 s on 4 vCPUs (AMD EPYC).", "r²SCAN single point, 167 runs: from 10 s (24 atoms, 48 k-points) to 42 s (48 atoms, 24 k-points) on 16 vCPUs (AMD EPYC), summing to 66 min.", "r²SCAN DFPT permittivity and Born charges with their ground state (24 atoms, 36 k-points, further k-points of its own for the field's response): 44 s on 16 vCPUs (AMD EPYC).", "phonopy, phonon spectrum and thermal properties from given force constants (24 atoms): 17 s on 4 vCPUs (Intel Xeon).", "phonopy, phonon density of states from given force constants (24 atoms): 6 s on 4 vCPUs (Intel Xeon).", "phonopy, phonon dispersion from given force constants (24 atoms): 2 s on 4 vCPUs (Intel Xeon).", "Together these used 18 vCPU-hours."]}}